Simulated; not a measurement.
{"formula": "BaMo2O5(SeO3)2", "space_group": "Cmc2_1", "property": "Seebeck coefficient against doping and temperature", "of": {"carriers": "holes"}, "method": {"name": "Boltzmann equation at a constant relaxation time, on HSE06's bands with spin–orbit coupling, as our own script fitted them to its levels and r²SCAN's", "program": "The DFT code and BoltzTraP2 26.3.1", "known_error": "In our only tests with gaps over 1 eV in r²SCAN, on three oxides and TiCoSb, whose gaps reach 2.2 eV, it fell short of all 14 measured coefficients, typically by a third."}, "notes": ["BoltzTraP2 interpolated the bands from 40 k-points that symmetry leaves distinct, and misses further points near the edges by about 2 meV.", "Each mass is that of one parabolic band with as many holes and the same conductivity or Seebeck coefficient.", "The values without an axis are for grains of all orientations side by side.", "While one sign of carrier conducts, the coefficient depends on how the relaxation time changes with energy, and not on its length. The second set of values has scattering in proportion to the density of states, which in doped crystals missed measurements by more, nearly always falling short, and sometimes had the wrong sign.", "Doping only moves the Fermi level in the static crystal's bands, which is crude at 10²¹ per cm³. Phonon drag and polarons are left out, and whether the crystal can be so doped or so heated isn't calculated.", "The remaining notes are on the crystal's structure and ground state.", "The gap in r²SCAN is typically 20 to 30% too narrow, by our tests."], "caution": "Some of these results are doubtful; see the notes after them.", "structure": {"cell": {"a": 15.847, "b": 7.99, "c": 7.847}, "sites": [["Ba", "4a", 0, 0.2281, 0], ["Mo", "8b", 0.1082, 0.2661, 0.4886], ["Se", "8b", 0.2087, 0.0849, 0.1384], ["O", "4a", 0, 0.184, 0.4106], ["O", "8b", 0.0897, 0.2422, 0.7026], ["O", "8b", 0.0915, 0.4757, 0.4582], ["O", "8b", 0.1409, 0.2263, 0.2258], ["O", "8b", 0.1424, 0.0066, 0.9886], ["O", "8b", 0.2354, 0.2784, 0.5095]], "relaxed_in": "r²SCAN", "starting_structure": "a calculated one from the Materials Project"}, "values": {"net_doping_per_cm3": [1e+18, 1e+19, 1e+20, 1e+21], "seebeck_coefficient_microvolt_per_K": {"300 K": [687, 489, 292, 109], "600 K": [757, 558, 360, 164], "900 K": [799, 600, 402, 205]}, "seebeck_coefficient_with_scattering_by_density_of_states_microvolt_per_K": {"300 K": [630, 432, 237, 57], "600 K": [711, 513, 315, 120], "900 K": [760, 561, 363, 166]}, "seebeck_coefficient_by_axis_microvolt_per_K": {"a": {"300 K": [696, 498, 301, 118], "600 K": [775, 576, 379, 186], "900 K": [822, 624, 426, 230]}, "b": {"300 K": [662, 463, 265, 68], "600 K": [732, 534, 335, 141], "900 K": [791, 592, 395, 202]}, "c": {"300 K": [698, 500, 304, 122], "600 K": [761, 563, 365, 166], "900 K": [795, 597, 398, 199]}}, "conductivity_over_relaxation_time_1e18_per_ohm_m_s": {"300 K": [0.0051, 0.051, 0.5, 4.0], "600 K": [0.0029, 0.029, 0.28, 2.4], "900 K": [0.0018, 0.018, 0.18, 1.6]}, "conductivity_over_relaxation_time_by_axis_1e18_per_ohm_m_s": {"a": {"300 K": [0.0022, 0.022, 0.21, 1.8], "600 K": [0.0014, 0.014, 0.13, 1.2], "900 K": [0.00094, 0.0094, 0.093, 0.86]}, "b": {"300 K": [0.0044, 0.044, 0.43, 2.8], "600 K": [0.002, 0.02, 0.19, 1.5], "900 K": [0.0012, 0.012, 0.11, 0.97]}, "c": {"300 K": [0.0087, 0.087, 0.85, 7.3], "600 K": [0.0053, 0.052, 0.52, 4.5], "900 K": [0.0033, 0.033, 0.33, 2.9]}}, "fermi_level_below_the_valence_band_top_eV": {"300 K": [-0.15, -0.09, -0.03, 0.05], "600 K": [-0.36, -0.24, -0.12, 0.01], "900 K": [-0.6, -0.42, -0.24, -0.06]}, "conductivity_mass_in_electron_masses": {"300 K": [5.5, 5.5, 5.7, 7.1], "600 K": [9.8, 9.8, 10, 12], "900 K": [16, 16, 16, 18]}, "seebeck_mass_in_electron_masses": {"300 K": [4.5, 4.5, 4.4, 4.0], "600 K": [3.8, 3.8, 3.8, 3.5], "900 K": [3.5, 3.5, 3.5, 3.4]}, "highest_power_factor_over_relaxation_time_1e10_W_per_m_K2_s": {"300 K": 5.9, "600 K": 6.6, "900 K": 6.6}, "doping_at_that_power_factor_per_cm3": {"300 K": 4e+20, "600 K": 7e+20, "900 K": 1e+21}, "seebeck_coefficient_at_that_power_factor_microvolt_per_K": {"300 K": 176, "600 K": 193, "900 K": 205}, "gap_of_these_bands_eV": 3.87}, "ground_state": {"method": "r²SCAN", "program": "dft", "energy_above_hull_meV_per_atom": 0, "magnetic_order": "none"}, "notes_on_the_results": {"notes": ["The holes are so heavy that they may hop rather than move in bands, which the calculation assumes.", "The bands are r²SCAN's, corrected by a fit to HSE06's own levels at 44 k-points. Near the edges the fit misses a point that is left out of it by about 8 meV, on average.", "The bands have a gap of 3.87 eV, against a gap of 2.81 eV in r²SCAN with spin–orbit coupling.", "Within 0.3 eV of their top, the valence bands have maxima at Γ (one valley), at the zone-boundary point k = (1, 0, 0) (one valley, 0.07 eV lower), at the zone-boundary point k = (1, 0, 0) (one valley, 0.17 eV lower), at Γ (one valley, in one spin–orbit branch, 0.19 eV lower) and further off at other points. Here k is in the reciprocal axes of the conventional cell. Near the valence band's top the fit misses one of HSE06's own levels by 28 meV, so a valley there may be only the fit's, and the holes' masses and coefficients may be well off. Valleys with a barrier of under 15 meV between them count as one. Where the coupling parts the spins, a valley that is named for a point may lie beside it.", "The highest power factor is sought among the dopings of 10¹⁷ to 10²¹ per cm³ that give the coefficient the carriers' own sign, and leave the Fermi level within 0.5 eV of the gap. At 900 K it is still rising at one of those limits."]}, "run_times": {"this_property": ["r²SCAN+SOC single point with band energies, 4 runs (32 atoms, 16 k-points): from 27 s (bands at 5 k-points) to 85 s (bands at 47 k-points) on 16 vCPUs, summing to 3.6 min.", "Gaussian-process model of a hybrid's correction to the bands, 4 runs: 1 to 2 s each on 4 vCPUs, summing to 7 s.", "HSE06+SOC single point with band energies, 6 runs (32 atoms, 3×3×3 k-mesh, bands at 6 k-points, light settings): 7.5 to 12 min each on 16 vCPUs, summing to 62 min.", "BoltzTraP2, band interpolation and Boltzmann transport (32 atoms, 50 bands, 40 irreducible k-points): 5 s on 4 vCPUs (AMD EPYC).", "BoltzTraP2, band interpolation and search for valleys (32 atoms, 50 bands, 40 irreducible k-points): 2 s on 4 vCPUs (AMD EPYC).", "Together these used 18 vCPU-hours."]}}